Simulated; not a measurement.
{"material": "A free film of monoclinic (P2₁/c) HfO2 with (100) faces, 6 layers of cations thick, at its crystal's own lattice, with 2 × (H2O taken up) on each face of the cell", "series": ["A free film of HfO2 with faces that come from the fluorite cube's {100}, 6 layers of cations thick, at its crystal's own lattice, with 2 × (H2O taken up) on each face of the cell. What changes is the phase and its face.", "A free film of monoclinic (P2₁/c) HfO2 with (100) faces, 6 layers of cations thick, at its crystal's own lattice, with both faces ended alike. What changes is the ending.", "A free film of monoclinic (P2₁/c) HfO2 with (100) faces, 6 layers of cations thick, at its crystal's own lattice, with n × (H2O taken up) on each face of the cell. What changes is the number n.", "A free film of a compound in the phase monoclinic (P2₁/c) with (100) faces, 6 layers of cations thick, at its crystal's own lattice, with 2 × (H2O taken up) on each face of the cell. What changes is the compound."], "method": "Plane-wave PAW DFT in VASP 6.6.1, with static nuclei and a 600 eV cutoff, on a neutral periodic film of Hf12O28H8 with 14 Å of vacuum and a dipole correction. It was cut from the crystal's r²SCAN+rVV10 structure (indexed on a cell of 5.087, 5.183 and 5.249 Å at 90.0°, 99.3° and 90.0°), with a face of 5.183 × 5.249 Å at 90.0°. Energies are on a 2×2 k-mesh that is shifted off Γ. Levels are on a 2×2 one with Γ, which can miss a band's edge, and so are HSE06's energies, as differences from r²SCAN+rVV10's. One-shot HSE06 is HSE06's energy and levels on r²SCAN+rVV10's orbitals, without self-consistency. There is no vibrational energy, substrate or electrode. The learned potential PET-MAD, with an electrostatic term of ours, relaxed 740 arrangements of a face on 2 cuts of the crystal, with the inside held, and then 62 whole films. It also relaxed 5 starts made from the forms that like films take at another thickness or strain, in a smaller cell or in a like compound, or with one of its own faces on both sides. With steps from PET-MAD, r²SCAN+rVV10 relaxed 5 structures, and this is the lowest that keeps the phase. The others ended +0.05, +0.12, +0.13 and +0.21 eV from it. No larger cell was searched, and no other phase unless this film or a like one fell into it. Every atom was free, with no symmetry. The other functionals' values are single points on that structure and on its crystal's. By our own marks, a film keeps its phase if at most a twentieth of its middle layers' bonds break, as few are new, and as vectors they lie within 0.42 Å of the crystal's on average. A bond that moves by over 1.2 Å counts as broken.", "known_errors": ["r²SCAN+rVV10's adsorption energies of water, with no vibrations, against 10 heats measured on oxides' powders: 39% off on average (our mark is 25%), and 10 are too large in size; the changes between them are 59% off (mark 50%), and 26 of 33 go the right way. This missed our marks.", "r²SCAN+rVV10's adsorption energies of water and ammonia, with no vibrations, against 6 from thermal desorption off single faces of TiO2 and MgO: 24% off on average (our mark is 25%), and 5 are too large in size; the changes between them are 40% off (mark 50%), and 6 of 6 go the right way. This met our marks.", "r²SCAN+rVV10's surface energies with water, against 7 measured on powders: 62% off on average (our mark is 25%), and 0 are too large in size; the changes between them are 92% off (mark 50%), and 13 of 17 go the right way. This missed our marks.", "The crystals' ionisation energies in HSE06, one-shot or self-consistent, against 9 from photoemission on oxides and GaN: 7% off on average (our mark is 10%), and 3 are too large in size; the changes between them are 71% off (mark 50%), and 24 of 27 go the right way. This missed our marks.", "A search with twice the effort, from another seed, found a lower form, by over 0.02 J/m², in 3 of 34 films with an ending or moved ions that keep their phase. The largest gain was 0.09 J/m², or 8% of their mean surface energy.", "The records give the forms so found, but a film with no such start may have missed as much.", "With hydrogen on the faces, the levels depend on which of several nearly tied arrangements is lowest. In 33 of our first 94 watered films with several forms, those within 0.1 eV of each other differed by over 0.5 eV in the vacuum's step, and by up to 1.9 eV, or 30% of an ionisation energy.", "In PBEsol, Quantum ESPRESSO's energies for each area differ from VASP's by 1.1% on average, in 82 of our bare films.", "On average over the 348 of our bare HfO2 films that had both, one-shot HSE06 differs from self-consistent HSE06 by 0.3% in the energy for each area, +0.05 eV (+0.6%) in the ionisation energy and +0.13 eV (+2.5%) in the gap.", "Another code, our DFT code, with its own PAW files, puts the polar, antipolar and tetragonal crystals' r²SCAN+rVV10 energies over the monoclinic's within 2.1 meV per cation of VASP's, and within 3.5%."], "doubts": ["Some of these results are doubtful; see the notes after them."], "thickness_at_the_crystal's_density_nm": 1.51, "r²SCAN+rVV10_phase": "Of the 44 bonds that its middle has as cut, it has broken 0, and it has made 0 new. As vectors they lie 0.01 Å from the crystal's. The coordination there is 6.7. So it keeps its phase.", "energies": {"about": "The film's energy over that of its crystal and the gases, for the area of its two faces, so it's their mean. The cell takes up 4 H2O, as free molecules at 0 K.", "surface_energy_J_per_m2": {"r²SCAN+rVV10": -0.118, "r²SCAN": -0.171, "PBEsol": -0.168, "LDA": -0.462, "one-shot HSE06": -0.066, "HSE06": -0.073}, "the_compound's_usual_phase": "monoclinic (P2₁/c)", "the_film's_energy_over_that_phase's_crystal_and_the_gases_meV_per_cation": {"r²SCAN+rVV10": -33.3, "r²SCAN": -48.5, "PBEsol": -47.6, "LDA": -130.6, "one-shot HSE06": -18.8, "HSE06": -20.6}, "coverage": "7.35 × (H2O taken up) per nm²", "energy_of_the_change_from_the_bare_film_eV": {"for": "each (H2O taken up)", "r²SCAN+rVV10": -1.969, "r²SCAN": -1.814, "PBEsol": -1.684, "LDA": -2.119, "one-shot HSE06": -1.606, "HSE06": -1.608, "methods_agree_on_the_sign": "yes"}}, "r²SCAN+rVV10_stress": {"about": "The film's stress beyond its crystal's, as the mean of its two faces. It's positive where a face would shrink, and x is along the cell's first axis."}, "levels_eV": {"about_the_edges": "Against the vacuum beside each face. The film's own edges are its last filled and first empty levels, wherever in the film they lie. The crystal's edges are those of the bulk, placed by the mean potential at the middle layers' cations, so they leave out surface states and confinement.", "the_film's_own_edges": {"r²SCAN+rVV10": {"top": {"ionisation_energy": 5.7, "electron_affinity": 1.16}, "bottom": {"ionisation_energy": 5.11, "electron_affinity": 0.57}, "gap": 4.54}, "one-shot HSE06": {"top": {"ionisation_energy": 6.45, "electron_affinity": 1.18}, "bottom": {"ionisation_energy": 5.86, "electron_affinity": 0.59}, "gap": 5.27}, "HSE06": {"top": {"ionisation_energy": 6.4, "electron_affinity": 1.2}, "bottom": {"ionisation_energy": 5.81, "electron_affinity": 0.61}, "gap": 5.2}}, "the_crystal's_edges": {"r²SCAN+rVV10": {"top": {"ionisation_energy": 5.81, "electron_affinity": 1.26}, "bottom": {"ionisation_energy": 5.22, "electron_affinity": 0.67}, "gap": 4.55}, "one-shot HSE06": {"top": {"ionisation_energy": 6.55, "electron_affinity": 0.79}, "bottom": {"ionisation_energy": 5.96, "electron_affinity": 0.21}, "gap": 5.76}, "HSE06": {"top": {"ionisation_energy": 6.5, "electron_affinity": 0.85}, "bottom": {"ionisation_energy": 5.91, "electron_affinity": 0.26}, "gap": 5.66}}, "change_in_the_crystal's_ionisation_energy_from_the_bare_film_as_the_faces'_mean": {"r²SCAN+rVV10": -2.42, "one-shot HSE06": -2.41, "HSE06": -2.47, "methods_agree_on_the_sign": "yes"}}, "r²SCAN+rVV10_structure": {"about": "Coordinations are Hoppe's effective ones, with their weighted bond lengths. An anion's charge is Bader's, with its hydrogens'. A face's anions are those down to 1.2 Å under its outer layer of cations.", "space_group_within_0.05_A": "Pc", "its_cut_leaves_two_like_faces": true, "the_crystal": {"coordination": 6.8, "bond_A": 2.125, "bader_charge_e": 2.65, "anions": ["4 O on 3 cations at 2.08 Å, -1.30 e", "4 O on 4 cations at 2.19 Å, -1.35 e"]}, "layers_of_cations_from_the_top": {"coordination": [6.8, 6.8, 6.8, 6.7, 6.7, 6.8], "bond_A": [2.124, 2.126, 2.125, 2.125, 2.125, 2.119], "bader_charge_e": [2.67, 2.65, 2.65, 2.65, 2.66, 2.68]}, "spacings_between_them_A": [2.778, 2.241, 2.782, 2.254, 2.777], "their_changes_from_the_crystal's_percent": [-0.1, 0.1, 0.0, 0.7, -0.2], "each_face's_anions_and_any_foreign_ones_inside": {"top": ["2 O on 3 cations at 2.07 Å, -1.29 e", "4 OH on 2 cations at 2.19 Å, -0.69 e"], "bottom": ["2 O on 3 cations at 2.08 Å, -1.29 e", "4 OH on 2 cations at 2.17 Å, -0.70 e"]}, "cell_A": [[5.183, 0.0, 0.0], [0.0, 5.249, 0.0], [0.0, 0.0, 30.9]], "fractional_positions": {"H": "0.3215 0.2416 0.7728; 0.1775 0.7416 0.7728; 0.6529 0.9123 0.7545; 0.8462 0.4123 0.7545; 0.4228 0.9974 0.2662; 0.0761 0.4974 0.2662; 0.8823 0.6951 0.2272; 0.6166 0.1951 0.2272", "O": "0.2835 0.8530 0.7554; 0.2155 0.3530 0.7554; 0.7574 0.8036 0.7362; 0.7417 0.3037 0.7362; 0.1574 0.7297 0.6774; 0.3416 0.2298 0.6774; 0.6562 0.5797 0.6530; 0.8430 0.0798 0.6529; 0.2406 0.4927 0.5926; 0.2584 0.9927 0.5926; 0.7411 0.9717 0.5753; 0.7578 0.4717 0.5752; 0.1584 0.8869 0.5147; 0.3404 0.3870 0.5146; 0.6583 0.7350 0.4907; 0.8408 0.2351 0.4906; 0.2572 0.1519 0.4296; 0.2416 0.6519 0.4296; 0.7422 0.1271 0.4128; 0.7566 0.6271 0.4128; 0.1733 0.0570 0.3509; 0.3252 0.5572 0.3508; 0.6785 0.8734 0.3289; 0.8204 0.3734 0.3289; 0.2959 0.8622 0.2685; 0.2030 0.3622 0.2685; 0.8115 0.7497 0.2543; 0.6873 0.2496 0.2543", "Hf": "0.4575 0.5657 0.7101; 0.0416 0.0656 0.7101; 0.9580 0.7394 0.6202; 0.5410 0.2394 0.6202; 0.0407 0.2253 0.5477; 0.4582 0.7254 0.5477; 0.5402 0.3961 0.4576; 0.9587 0.8961 0.4576; 0.0379 0.3829 0.3847; 0.4610 0.8829 0.3847; 0.9652 0.0521 0.2948; 0.5336 0.5521 0.2948"}}, "notes_on_the_results": {"doubts": ["The first empty level of the film lies so near the vacuum's that it may be a state of the vacuum.", "It lies on another cut of the crystal than the one that breaks the fewest bonds, on which it ended higher or left its phase. Like films may lie on either cut, and a difference between them can be mainly due to that.", "The bare film that its change counts from lies on another cut of the crystal, so that change includes rearranging the film from one cut to the other."]}, "run_times": ["a crystal's r²SCAN+rVV10 relaxation in VASP, with steps from PET-MAD (12 atoms): 473 s on 16 vCPUs (AMD EPYC).", "a search of the faces with the learned potential PET-MAD, 7 runs (36 to 48 atoms): 113 to 415 s each on 16 vCPUs (AMD EPYC, Intel Xeon).", "a film's r²SCAN+rVV10 relaxation in VASP, with steps from PET-MAD, 8 runs (36 to 48 atoms): 390 to 1,225 s each on 16 vCPUs (AMD EPYC).", "relaxations with the learned potential PET-MAD, 7 runs (36 to 48 atoms): 23 to 41 s each on 8 vCPUs (AMD EPYC, Intel Xeon).", "a film's single points in VASP, in r²SCAN+rVV10, r²SCAN, PBEsol and the LDA, with Bader's charges by critic2, 2 runs (36 to 48 atoms): 340 to 401 s each on 16 vCPUs (AMD EPYC, Intel Xeon).", "a film's one-shot HSE06 single point in VASP, after one in r²SCAN+rVV10, 2 runs (36 to 48 atoms): 400 to 1,881 s each on 16 vCPUs (AMD EPYC, Intel Xeon).", "a film's HSE06 single point in VASP, after one in r²SCAN+rVV10, 2 runs (36 to 48 atoms): 1,178 to 1,295 s each on 32 vCPUs (AMD EPYC, Intel Xeon).", "a crystal's single points in VASP, in r²SCAN+rVV10, r²SCAN, PBEsol and the LDA, with Bader's charges by critic2 (12 atoms): 158 s on 8 vCPUs (AMD EPYC).", "a crystal's one-shot HSE06 single point in VASP, after one in r²SCAN+rVV10, 2 runs (12 atoms): 101 to 135 s each on 8 vCPUs (AMD EPYC).", "a crystal's HSE06 single point in VASP, after one in r²SCAN+rVV10 (12 atoms): 631 s on 16 vCPUs (AMD EPYC).", "a crystal's single points in VASP, in r²SCAN+rVV10, r²SCAN, PBEsol and the LDA, with Bader's charges by critic2 (12 atoms): 176 s on 16 vCPUs (AMD EPYC).", "a crystal's HSE06 single point in VASP, after one in r²SCAN+rVV10 (12 atoms): 583 s on 32 vCPUs (AMD EPYC).", "a molecule's r²SCAN+rVV10 relaxation in VASP, and its single points in the other functionals (3 atoms): 457 s on 16 vCPUs (AMD EPYC)."]}